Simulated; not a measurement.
{"material": "amorphous Hf₈₂Zr₁₀La₈ oxynitride with 42% N", "nominal_atomic_percent": {"Hf": 31.3, "La": 3.05, "N": 25.97, "O": 35.86, "Zr": 3.82}, "how_its_cells_were_made": "The learned potential PET-MAD-S 1.6 cooled 6 melts of about 99 atoms (starting temperature 4500 K) at 98 to 99 K/ps, with its pressure corrected to DFT's, to 45% of their starting temperature, and then to 300 K in a few ps. VASP, in r²SCAN+rVV10 without spin, then relaxed each glass's atoms and volume at 0 K. Springs kept the hot anions from pairing. So fast a quench leaves more disorder than a real glass has, and the composition may really crystallise or unmix.", "cell": "Number 4 of 6. One cell's values scatter about the glass's.", "atoms_in_the_cell": {"Hf": 30, "La": 3, "N": 25, "O": 35, "Zr": 4}, "structure": {"method": "A learned potential's quench, last relaxed in r²SCAN+rVV10 by our DFT code.", "cubic_cell_side_angstrom": 10.962, "positions_angstrom": {"Hf": [[9.92, 6.22, 5.25], [0.65, 1.57, 5.56], [4.56, 4.2, 9.3], [1.44, 4.28, 1.08], [10.61, 1.2, 1.65], [1.78, 6.35, 3.57], [3.12, 1.91, 10.84], [0.32, 1.31, 9.51], [9.57, 3.55, 3.46], [6.53, 6.23, 0.36], [6.9, 6.54, 4.04], [2.93, 9.78, 2.14], [2.6, 9.86, 8.73], [5.44, 9.86, 0.11], [0.02, 8.91, 10.5], [8.99, 0.53, 4.45], [7.16, 5.06, 6.98], [8.18, 3.43, 10.95], [1.1, 4.22, 6.81], [4.36, 4.72, 2.49], [10.6, 9.85, 6.85], [10.05, 5.49, 9.5], [6.28, 9.58, 3.63], [1.32, 7.16, 7.44], [0.02, 9.25, 2.88], [8.53, 7.76, 7.74], [2.97, 7.46, 0.19], [3.97, 5.49, 6.15], [9.87, 6.27, 1.93], [4.99, 7.52, 8.54]], "La": [[3.49, 9.26, 5.54], [3.31, 1.7, 3.77], [6.69, 10.92, 7.7]], "N": [[10.37, 7.76, 6.7], [0.77, 2.31, 7.62], [0.7, 5.44, 8.38], [5.9, 4.93, 5.31], [9.21, 2.8, 1.57], [3.57, 7.26, 7.14], [8.73, 5.53, 3.51], [1.53, 6.0, 5.68], [9.35, 10.62, 2.61], [5.99, 5.85, 2.19], [0.4, 4.85, 2.82], [1.02, 2.2, 0.31], [7.29, 3.03, 7.03], [10.66, 1.83, 3.75], [10.05, 4.21, 5.97], [1.53, 8.75, 0.97], [4.1, 8.89, 9.77], [8.03, 6.67, 5.95], [2.27, 0.47, 5.79], [2.34, 0.85, 9.27], [2.75, 5.88, 1.62], [9.49, 3.25, 9.42], [9.71, 0.91, 6.44], [9.83, 8.28, 1.24], [10.04, 10.88, 10.95]], "O": [[1.3, 0.0, 2.52], [3.35, 4.01, 7.44], [1.65, 9.17, 7.02], [9.82, 7.58, 9.45], [0.38, 10.23, 8.83], [4.27, 8.48, 1.4], [10.59, 10.01, 4.81], [4.14, 10.61, 7.56], [4.56, 2.23, 9.28], [6.25, 4.16, 10.57], [5.17, 3.03, 3.36], [5.46, 8.03, 4.62], [6.54, 10.38, 1.78], [2.97, 4.01, 10.4], [6.81, 8.22, 0.06], [1.69, 7.93, 9.45], [4.7, 6.27, 10.25], [2.03, 3.09, 5.28], [7.13, 10.74, 5.01], [0.11, 5.62, 0.26], [8.03, 2.36, 4.23], [2.15, 8.46, 3.63], [10.79, 7.31, 3.6], [3.88, 0.25, 0.86], [8.14, 5.87, 8.62], [4.76, 1.82, 5.91], [3.09, 3.1, 1.82], [8.78, 9.75, 7.74], [6.52, 8.47, 7.79], [4.3, 10.43, 3.61], [8.48, 5.43, 0.41], [5.44, 5.52, 7.9], [6.74, 10.86, 9.98], [3.58, 5.49, 4.13], [7.62, 8.22, 3.1]], "Zr": [[3.17, 1.64, 7.29], [9.31, 2.76, 7.31], [8.44, 9.79, 1.0], [6.26, 2.86, 5.09]]}}, "density": {"method": "The volume that VASP's r²SCAN+rVV10 gave after the learned potential's quench.", "known_error": "It was 4% from the measured density (root mean square) in 45 oxide glasses and dense films.", "g_per_cm3": 8.88}, "thermal_conductivity": {"method": "Calculated by the harmonic theory of Allen and Feldman, in r²SCAN+rVV10 without spin, by our plane-wave PAW DFT code. That relaxed the cell's atoms again at its volume, to 0.003 eV/Å, and found its force constants by perturbation theory, at 500 eV and Γ. They were interpolated to 4×4×4 wavevectors, with the long-ranged forces of the Born charges. A mode's diffusivity sums its couplings to the others by the heat flux, and we gave that sum's delta function a Gaussian's standard deviation of 1.1 meV, which is four spacings of the lower half of the modes. The modes have Bose–Einstein statistics, and the structure is frozen at every temperature. Anharmonicity, the long free paths of sound waves, any electrons' heat and a film's interfaces are left out.", "known_error": "It usually reads low, and it failed its check on films. For about 55 bulk oxide glasses at room temperature, it gave a median 0.8 of the measured value, and 0.65 to 1.1 for eight in ten. About a quarter of those were measured as diffusivities, which we multiplied by our own heat capacities. For 19 oxide and nitride films the median was 0.8 too, but that range was 0.5 to 1.6, and it predicted the changes between one laboratory's films no better than assuming none. In–Zn and In–Ga–Zn oxides read 0.45 to 0.75, and no oxide of Hf or Zr could be checked. Other temperatures are nearly unchecked, and the cold values can be much lower still, as Si₃N₄'s was at 100 K.", "at_300_k_w_per_m_k": 0.737, "along_x_y_and_z_at_300_k_w_per_m_k": [0.739, 0.746, 0.725], "by_temperature_w_per_m_k": {"100 K": 0.366, "150 K": 0.499, "200 K": 0.603, "250 K": 0.681, "300 K": 0.737, "400 K": 0.808, "500 K": 0.847, "600 K": 0.871}}, "dielectric_response": {"method": "Perturbation theory in r²SCAN+rVV10 by our DFT code, on a shifted 2×2×2 mesh, with the ions' part from the harmonic modes at Γ. One soft mode can dominate that part in a cell.", "known_error": "These weren't themselves checked against measurements. In 356 oxide cells both constants were a median 2% above those of a method in VASP, whose static constant erred by about 25% against measured oxides. That one was 1.6 to 1.8 times too high for five of nine films with much La or Zr, and only 0.4 to 0.6 of the four highest measured constants, those of Nb₂O₅, SrTa₂O₆, LaLuO₃ and a bismuth borate.", "electronic_dielectric_constant": 5.53, "static_dielectric_constant": 22.1, "mean_born_charges_e": {"Hf": 4.75, "La": 4.49, "N": -3.26, "O": -2.67, "Zr": 4.8}}, "run_times": ["r²SCAN+rVV10 relaxation, perturbation theory with a field and Allen–Feldman sums in our DFT code (97 atoms): 656 s on 16 vCPUs (AMD EPYC)."]}